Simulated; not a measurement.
{"subject": "Diffusion of one Ir adatom on Pt(100)", "series": ["Adatoms on Pt(100), in which the adatom changes", "Ir adatoms on metals' fcc (100) faces, in which the substrate's metal changes"], "substrate": "The cell has Pt₈₀ and one adatom, in 11.10 × 11.10 Å at 90°, and is 23.4 Å high. It was cut from the fcc crystal (a = 3.926 Å in r²SCAN+rVV10), with close-packed rows along x, and its lowest 32 atoms are held. The clean slab was relaxed in each semilocal method, also from one random shake, which found nothing lower by over 0.02 eV. No other reconstruction was tried, whatever the real face does.", "method": {"r²SCAN+rVV10": "Plane-wave PAW in the DFT code, with a cutoff of 570 eV (the middle of a smooth one), 3 × 3 k-points centred on Γ, Gaussian smearing of 0.15 eV extrapolated to zero, and a dipole correction. Spin is collinear, with a free moment. Each site and saddle is converged to 0.03 eV/Å on DFT's own forces, and each saddle's DFT curvature along its path is negative or nearly zero, unless a doubt says otherwise. Forces had an SCF tolerance of 1e-6 eV an atom, which is looser than the default. Each energy had the default, and the program's search for lower electronic states.", "PBEsol": "Converged in the same way at its own lattice constant (-0.2%), with a cutoff of 420 eV. Its points began at r²SCAN+rVV10's, and it had no search of its own for other sites or paths.", "RPBE": "Converged in the same way at its own lattice constant (+1.7%), with a cutoff of 420 eV. Its points began at r²SCAN+rVV10's, and it had no search of its own for other sites or paths.", "search": "The learned potential PET-MAD-S v1.6.0, corrected to this case's 16 r²SCAN+rVV10 points, proposed the structures. From 5 unlike places it found 1 site and traced 1 path between sites, and 2 exchanges with one surface atom, of which DFT followed the lowest if it came within about 0.6 eV of the hops. Every energy here is DFT's, but which sites a saddle joins, and the stability of each point in other directions, rest on that corrected potential.", "left_out": "The energies have no zero-point or thermal part, and no spin–orbit coupling. The cell is neutral, and the surface has no defects but those named."}, "known_errors": ["Against 87 measured barriers on flat faces, mostly of metals, r²SCAN+rVV10's median error is 26% (0.08 eV), more often too high than too low, which misses our mark of 20%. Between cases that share an adatom or a substrate and differ by over 0.1 eV, it has the right order in 169 of 186 pairs, with a mean error of 47% of the mean difference. The measurements have errors too, and those of different laboratories sometimes differ severalfold. On the 67 that all three have, the median errors are 25% in r²SCAN+rVV10, 26% in PBEsol and 19% in RPBE.", "Against 26 measured adsorption energies of metal atoms, nearly all on metals, r²SCAN+rVV10's median error is 26% (0.53 eV; always guessing the measured median gives 15%), and it binds too strongly in 21. That misses our mark of 10%.", "A harder search from other starts, begun on another potential, was made for 24 random cases of this sort. It changed none of 31 barriers by over 0.03 eV, and 2 more had a value in only one of the searches. Rearranged structures are only met by chance, and it met one over 0.1 eV below the usual search's lowest in 1 of those cases. In one its lowest site was 1.6 eV (20%) higher.", "In 15 random cases on flat metals, two more layers with a finer k-mesh and more vacuum changed barriers by a mean of 0.01 eV (2% of their mean size) and at most 0.03 eV, and adsorption energies by a mean of 0.04 eV (1% or less of their mean size) and at most 0.14 eV. In 1 case the larger cell gave no barrier. In one more the two cells' lowest sites were unlike structures, 2.8 eV apart.", "In 11 random cases on flat metals, a wider cell changed barriers by a mean of 0.01 eV (3% of their mean size) and at most 0.07 eV, and adsorption energies by a mean of 0.04 eV (1% of their mean size) and at most 0.11 eV. In one more the two cells' lowest sites were unlike structures, 1.1 eV apart."], "meanings": "An adsorption energy is from the clean slab and the free atom, and is negative where the atom binds. A barrier for hopping is the highest saddle on the lowest route that was found from the adatom's lowest site to a copy of it, less that site's energy. A structure counts as rearranged, and not as a site, if an atom of the slab has left its place, or if the adatom lies over 2 Å below where it would touch the slab from above (by covalent radii). In an exchange the adatom takes a surface atom's place, and that atom becomes the adatom. Its barrier also counts from the lowest site.", "energies_eV": {"barrier for hopping, in the easiest direction": {"r²SCAN+rVV10": 1.44, "PBEsol": 1.514, "RPBE": 1.28}, "barrier for exchange with a surface atom": {"r²SCAN+rVV10": 0.187, "PBEsol": 0.234, "RPBE": 0.151}, "adsorption energy": {"r²SCAN+rVV10": -6.199, "PBEsol": -6.822, "RPBE": -5.25}}, "agreement_between_methods": ["The barrier for hopping spans 0.234 eV among these 3 methods, or 17% of their mean size.", "The adsorption energy spans 1.572 eV among these 3 methods, or 26% of their mean size.", "Of the easiest hop and exchange, exchange is lower in r²SCAN+rVV10, PBEsol and RPBE.", "They agree on the sign of each energy that more than one of them gives."], "rates_per_second": {"about": "At 25, 100, 250 and 400 °C, for crossing one copy of that saddle from the site that its barrier counts from, by transition-state theory with no tunnelling or recrossing. Every method takes r²SCAN+rVV10's prefactors, which treat the adatom alone, on a held slab, as a quantum harmonic oscillator. The prefactors haven't been checked against measurements, and an error of 0.1 eV in a barrier changes a rate 49-fold at 25 °C and 5.6-fold at 400 °C.", "hopping, in the easiest direction": {"prefactor": "2.4e12, 2.4e12, 2.4e12, 2.4e12 (from vibrations of 3.3, 3.3 and 4.0 THz at the site, and 4.0 and 4.5 THz across the saddle)", "r²SCAN+rVV10": "1.1e-12, 8.4e-8, 3.2e-2, 3.9e1", "PBEsol": "6.1e-14, 8.4e-9, 6.2e-3, 1.1e1", "RPBE": "5.5e-10, 1.2e-5, 1.1e0, 6.2e2", "fastest_over_slowest": "9.0e3, 1.4e3, 1.8e2, 56"}, "exchange with a surface atom": {"prefactor": "2.4e12, 2.4e12, 2.4e12, 2.4e12 (assumed to be that for hopping in the easiest direction, so these rates may be tenfold off or more)", "note": "The barrier is under 3 kT from 400 °C in RPBE. The motion is then no longer by separate hops, and the rate is only a scale.", "r²SCAN+rVV10": "1.6e9, 7.1e9, 3.7e10, 9.4e10", "PBEsol": "2.6e8, 1.6e9, 1.3e10, 4.2e10", "RPBE": "6.6e9, 2.2e10, 8.3e10, 1.8e11", "fastest_over_slowest": "25, 13, 6.3, 4.2"}}, "routes_in_r²SCAN+rVV10": {"barrier for hopping, in the easiest direction": "Routes of this height span the whole plane. On the corrected potential one of them has 1 move, of 2.8 Å, and advances by (-2.8, 0.0) Å.", "barrier for exchange with a surface atom": "On the corrected potential the Pt atom that is pushed out ends 3.8 Å from where the adatom was."}, "sites_and_saddles_in_r²SCAN+rVV10": {"lowest site": {"place": "a fourfold hollow", "nearest_neighbours_A": "4 Pt at 2.52", "height_over_the_clean_slab's_outermost_atom_A": 1.52, "most_displaced_atom_of_the_slab": "Pt, by 0.17 Å", "adatom's_Bader_charge_e": 0.14, "adatom's_Hirshfeld_moment_muB": 1.5, "cell's_moment_muB": 4.68, "change_in_the_work_function_eV": -0.22, "atoms_around_the_adatom_A": "Ir 0.00 0.00 0.00; Pt 1.48 -1.48 -1.41; Pt -1.48 -1.48 -1.41; Pt 1.48 1.48 -1.41; Pt -1.48 1.48 -1.41; Pt 0.00 0.00 -3.38"}, "saddle of the hop": {"energy_over_the_lowest_site_eV": 1.44, "place": "a bridge", "nearest_neighbours_A": "2 Pt at 2.38", "height_over_the_clean_slab's_outermost_atom_A": 1.83, "most_displaced_atom_of_the_slab": "Pt, by 0.26 Å", "adatom's_Bader_charge_e": 0.13, "adatom's_Hirshfeld_moment_muB": 1.76, "cell's_moment_muB": 3.94, "change_in_the_work_function_eV": -0.43, "adatom's_rough_share_of_the_motion_along_the_path": 0.92, "atoms_around_the_adatom_A": "Ir 0.00 0.00 0.00; Pt 0.00 -1.63 -1.74; Pt 0.00 1.62 -1.74; Pt 2.80 -1.40 -1.79; Pt -2.80 -1.40 -1.79; Pt -2.80 1.40 -1.79; Pt 2.80 1.40 -1.79; Pt 1.36 0.00 -3.66; Pt -1.35 0.00 -3.66"}, "saddle of the exchange": {"energy_over_the_lowest_site_eV": 0.187, "nearest_neighbours_A": "1 Pt at 2.40, 2 Pt at 2.48, 1 Pt at 2.64", "height_over_the_clean_slab's_outermost_atom_A": 1.31, "most_displaced_atom_of_the_slab": "Pt, by 0.93 Å, with its neighbours 1 Ir at 2.40, 2 Pt at 2.54, 1 Pt at 2.75 Å", "adatom's_Bader_charge_e": 0.14, "adatom's_Hirshfeld_moment_muB": 1.18, "cell's_moment_muB": 2.93, "change_in_the_work_function_eV": -0.08, "adatom's_rough_share_of_the_motion_along_the_path": 0.22, "atoms_around_the_adatom_A": "Ir 0.00 0.00 0.00; Pt -1.62 -1.62 -0.72; Pt 1.79 -1.19 -1.25; Pt -1.19 1.79 -1.25; Pt 1.66 1.66 -1.22; Pt 0.24 0.24 -3.15; Pt 0.24 -2.46 -3.12; Pt -2.46 0.24 -3.12"}, "end of the exchange": {"nearest_neighbours_A": "1 Pt at 2.53, 1 Pt at 2.66, 3 Pt at 2.69, 2 Pt at 2.71, 2 Pt at 2.87", "height_over_the_clean_slab's_outermost_atom_A": -0.08, "most_displaced_atom_of_the_slab": "Pt, by 2.47 Å, with its neighbours 1 Ir at 2.53, 2 Pt at 2.60, 1 Pt at 2.61 Å", "place": "in the place of the atom that it pushed out", "adatom's_Bader_charge_e": 0.16, "adatom's_Hirshfeld_moment_muB": 0.0, "change_in_the_work_function_eV": -0.22, "atoms_around_the_adatom_A": "Ir 0.00 0.00 0.00; Pt -1.34 -1.34 1.67; Pt 1.36 1.36 -1.84; Pt -1.41 -1.41 -1.81; Pt -1.40 1.37 -1.84; Pt 1.37 -1.40 -1.84; Pt 2.71 -0.01 0.08; Pt -0.01 2.71 0.08; Pt 0.09 -2.87 0.13; Pt -2.87 0.09 0.13; Pt -0.02 -0.02 -3.80; Pt 2.77 2.77 0.08; Pt 2.80 -2.79 0.08; Pt -2.79 2.80 0.08; Pt -2.84 -2.84 0.14"}}, "clean_surface": {"work_function_eV": {"r²SCAN+rVV10": 5.83, "PBEsol": 5.8, "RPBE": 5.51}, "top_layer's_d_band_centre_from_the_Fermi_level_eV": {"r²SCAN+rVV10": {"Pt": -2.22}}}, "free_atom": {"moment_muB": {"r²SCAN+rVV10": 3.0, "PBEsol": 3.0, "RPBE": 3.0}}, "notes_on_the_results": {"doubts": ["The methods give the adatom unlike spins at its lowest site, with 1.5 μB in r²SCAN+rVV10, 0.0 μB in PBEsol and 0.6 μB in RPBE."]}, "run_times": ["r²SCAN+rVV10 relaxation of a bulk metal in the DFT code (1 atoms): 10 s on 8 vCPUs (AMD EPYC).", "r²SCAN+rVV10 relaxation of a clean slab (80 atoms): 942 s on 16 vCPUs (AMD EPYC).", "search for sites and paths on the learned potential PET-MAD-S v1.6.0 (81 atoms): 211 s on 8 vCPUs (AMD EPYC).", "r²SCAN+rVV10 single points that steer the search in the DFT code, 4 runs (81 atoms): 16 to 29 s each on one H100.", "search for sites and paths on the learned potential PET-MAD-S v1.6.0, corrected to the DFT points so far, 3 runs (81 atoms): 101 to 129 s each on 8 vCPUs (Intel Xeon).", "r²SCAN+rVV10 points that settle a minimum, and its search for lower states, in the DFT code, 2 runs (81 atoms): 59 to 89 s each on one H100.", "r²SCAN+rVV10 points that settle a saddle, and its search for lower states, in the DFT code, 2 runs (81 atoms): 72 to 75 s each on one H100.", "r²SCAN+rVV10 single point of a clean slab, with the search for lower states, in the DFT code (80 atoms): 872 s on 16 vCPUs (AMD EPYC).", "r²SCAN+rVV10 states of a free atom in the DFT code (1 atoms): 242 s on 8 vCPUs (AMD EPYC).", "r²SCAN+rVV10 single points for the adatom's vibrations in the DFT code, 2 runs (81 atoms): 50 to 66 s each on one H100.", "PBEsol relaxation of a bulk metal in the DFT code (1 atoms): 7 s on 8 vCPUs (AMD EPYC).", "PBEsol relaxation of a clean slab, 2 runs (80 atoms): 21 to 359 s each on 16 vCPUs (AMD EPYC).", "PBEsol single point of a clean slab, with the search for lower states, in the DFT code (80 atoms): 288 s on 16 vCPUs (AMD EPYC).", "PBEsol states of a free atom in the DFT code (1 atoms): 30 s on 8 vCPUs (AMD EPYC).", "PBEsol points that settle a minimum, and its search for lower states, in the DFT code (81 atoms): 51 s on one H100.", "PBEsol points that settle a saddle, and its search for lower states, in the DFT code, 2 runs (81 atoms): 43 to 68 s each on one H100.", "RPBE relaxation of a bulk metal in the DFT code (1 atoms): 8 s on 8 vCPUs (AMD EPYC).", "RPBE relaxation of a clean slab, 2 runs (80 atoms): 20 to 306 s each on 16 vCPUs (AMD EPYC).", "RPBE single point of a clean slab, with the search for lower states, in the DFT code (80 atoms): 298 s on 16 vCPUs (AMD EPYC).", "RPBE states of a free atom in the DFT code (1 atoms): 49 s on 8 vCPUs (AMD EPYC).", "RPBE points that settle a minimum, and its search for lower states, in the DFT code (81 atoms): 54 s on one H100.", "RPBE points that settle a saddle, and its search for lower states, in the DFT code, 2 runs (81 atoms): 50 to 247 s each on one H100."]}